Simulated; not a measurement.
{"formula": "Tm2ReB6", "space_group": "Pbam", "property": "surface energy and work function", "of": {"face": "(0 1 0)", "terminations": ["B, with TmB at 0.19 Å beneath it as cut", "B, with B at 0.64 Å beneath it as cut"]}, "method": {"name": "r²SCAN on a slab", "program": "our DFT code", "known_error": "In our r²SCAN tests, work functions were 0.2 eV too low on average and up to 0.7 (37 faces of 16 crystals), and five elements' mean surface energies within 21% of measurement; compounds' are untested."}, "notes": ["The surface stress is rough: in our test on one face of a metal, it went from 0.8 to 1.9 N/m with the mesh and the thickness.", "The cut breaks 42.5 Tm–B (2.59 to 2.80 Å), 9.1 B–B (1.80 to 1.85 Å), 9.1 Tm–Tm (3.15 to 3.46 Å) and 6.1 Tm–Re (3.05 Å) bonds per nm², for the two new faces together.", "The slab's two sides differ, so its energy and stress are their means, and any pair of numbers is in the order of the terminations.", "The slab is bare and stoichiometric. A learned potential (PET-OMat) chose its cut and starting positions, from which r²SCAN relaxed it, with its middle held. A reconstruction may have been missed, and no other thickness was tried.", "The values leave out spin–orbit coupling.", "The remaining notes are on the crystal's structure and ground state.", "Tm is calculated as trivalent, with its 4f electrons held in the core, so their moment and levels are left out. Its PAW file is pslibrary's, regenerated with an added f projector that was set by agreement with VASP.", "The ground state's values with spin–orbit coupling are our DFT code's without it, plus the changes that VASP finds in r²SCAN, since our DFT code can't add it with our PAW files that hold 4f electrons in the core."], "values": {"mean_surface_energy_J_per_m2": 2.77, "work_function_eV": [3.57, 4.77], "mean_tensile_surface_stress_averaged_over_directions_N_per_m": 1.0, "outer_atoms_move_out_from_slab_middle_A": [{"B": -0.13}, {"B": -0.3}]}, "structure": {"cell": {"a": 9.081, "b": 11.433, "c": 3.63}, "sites": [["Tm", "4g", 0.0572, 0.1301, 0], ["Tm", "4g", 0.1767, 0.414, 0], ["Re", "4g", 0.1385, 0.6794, 0], ["B", "4h", 0.0186, 0.2881, 0.5], ["B", "4h", 0.053, 0.5668, 0.5], ["B", "4h", 0.0996, 0.9722, 0.5], ["B", "4h", 0.1305, 0.8151, 0.5], ["B", "4h", 0.2076, 0.2352, 0.5], ["B", "4h", 0.2502, 0.0809, 0.5]], "relaxed_in": "r²SCAN", "starting_structure": "a calculated one from the Materials Project", "slab": {"atoms": 36, "thickness_A": 11.4, "surface_cell": {"a": 3.63, "b": 9.08, "gamma": 90.0}}}, "ground_state": {"method": "r²SCAN", "program": "our DFT code", "energy_above_hull_meV_per_atom": 0, "magnetic_order_without_4f_moments": "none"}, "run_times": {"this_property": ["The learned potential PET-OMat, first guess at the structure, which DFT may not use (36 atoms): 7 s on 4 vCPUs (AMD EPYC).", "The learned potential PET-OMat, screening and relaxations of candidate slabs, 4 runs: from 47 s (at most 112 atoms, 1 face) to 7.6 min (at most 200 atoms, 8 faces) on 16 vCPUs, summing to 13 min.", "Our DFT code, r²SCAN relaxation in a fixed cell, 3 runs (cell with vacuum): from 46 s (36 atoms, 40 k-points, 8 steps) to 5.2 min (180 atoms, 8 k-points, 13 steps) on 16 vCPUs, summing to 8.4 min.", "Our DFT code, r²SCAN single point, 6 runs: from 33 s (36 atoms, 540 k-points) to 1.9 min (36 atoms, 522 k-points) on 16 vCPUs, summing to 6.8 min.", "Together these used 7.4 vCPU-hours.", "These runs were for 3 cuts of its faces together."]}}